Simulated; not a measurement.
{"formula": "K2SrTiO4", "space_group": "Pmn2_1", "property": "band gap", "method": {"name": "HSE06, without phonons or spin–orbit coupling, but for the values that name the coupling", "program": "dft"}, "structure": {"cell": {"a": 7.249, "b": 7.293, "c": 5.872}, "sites": [["K", "4b", 0.2366, 0.1541, 0], ["Sr", "2a", 0, 0.3787, 0.4871], ["Ti", "2a", 0, 0.6713, 0.9731], ["O", "2a", 0, 0.4342, 0.0766], ["O", "2a", 0, 0.664, 0.6658], ["O", "4b", 0.2135, 0.7913, 0.0546]], "relaxed_in": "r²SCAN", "starting_structure": "a calculated one from the Alexandria database"}, "values": {"band_gap_eV": 4.89, "gap_type": "direct", "valence_top_at": "Γ", "conduction_bottom_at": "Γ", "least_direct_gap_eV": 4.89, "band_gap_with_spin_orbit_eV": 4.89}, "ground_state": {"method": "r²SCAN", "program": "dft", "energy_above_hull_meV_per_atom": 60, "band_gap_eV": 3.9, "magnetic_order": "none"}, "notes_on_the_results": {"notes": ["Spin–orbit coupling doesn't change the gap in r²SCAN on this structure, and so is taken not to change HSE06's."], "on_the_method": {"known_error": "In our tests on 35 oxides of early transition metals to which it gave over 4 eV, HSE06's gap was always wider than the measured one, mostly an edge of absorption, by 1.0 eV on average."}}, "run_times": {"this_property": ["HSE06 single point with band energies (16 atoms, 16 k-points, bands at 2 k-points): 28 s on 16 vCPUs (Intel Xeon).", "r²SCAN+SOC single point with band energies (16 atoms, 36 k-points, with a search for the band edges over many further k-points): 1.8 min on 16 vCPUs (Intel Xeon).", "Together these used 37 vCPU-minutes.", "Of these, the runs added for a study of the band edges with spin–orbit coupling (methods run: r²SCAN+SOC) used 29 vCPU-minutes.", "A calculation may also rest on runs that weren't added for it."]}}